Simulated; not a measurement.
{"formula": "YbHfO3", "space_group": "Pnma", "property": "orbital make-up of the electronic states", "method": {"name": "r²SCAN, with Löwdin's projections of the states", "program": "our DFT code", "known_error": "In our tests on 61 crystals, our DFT code and VASP agreed within 0.05 eV on a centre and 1 point on a share nine times in ten, but another choice of orbitals often changes a share by 10 to 60% of itself, and typically moves a centre by 0.1 eV, or by 0.3 for an early metal's d and 0.7 for a metal's p."}, "notes": ["Our DFT code projects the states on free atoms' orbitals, made orthogonal by Löwdin's method, and our own script averages over energy, so counts and shares are approximate.", "A shell's centre is the mean energy of the middle 80% of its filled states, over all its element's atoms, and its marks are the means around their 10% and 90% points. Its count includes its share of the bonds, so a formally empty shell has one too.", "What a shell has below the lowest energy that is counted, as in the 2s bands of N, O and F, is left out, so its count can be short.", "Energies are from the valence-band top, and states are counted down to −12 eV. A shell may have gaps between its marks, so its centre is a mean and needn't be a level. Weight in a distant band can pull a mark far out, and the centre too.", "The shares of the highest filled and the lowest empty state are means over any states that are degenerate with them. Those within 0.3 eV can differ, since a flatter band nearby can outweigh that state.", "The rest of the states lies in shells that aren't named, such as most elements' outer s, or in no orbital, as between the atoms. Most metals' empty p shells aren't projected on, so their neighbours' counts and shares take in part of that weight.", "The d shell of Yb is wide enough to take in part of the neighbours' states, so its weight in the filled states can be too high.", "The remaining notes are on the crystal's structure and ground state.", "r²SCAN binds trivalent Yb too weakly, by about 0.6 eV for each Yb atom beyond its usual error, and divalent YbCl₂ by 0.4, in our tests against measurement.", "r²SCAN puts ytterbium's filled 4f states too high, so the real gap may be much wider than r²SCAN's.", "With spin–orbit coupling a gap in r²SCAN is usually too narrow, so it needn't be nearer the real one than the gap without."], "caution": "The crystal's structure or ground state is in some doubt; see the notes after the results.", "structure": {"cell": {"a": 5.761, "b": 7.962, "c": 5.538}, "sites": [["Yb", "4c", 0.0584, 0.25, 0.4826], ["Hf", "4a", 0, 0, 0], ["O", "4c", 0.4603, 0.25, 0.6115], ["O", "8d", 0.2011, 0.5588, 0.6972]], "relaxed_in": "r²SCAN", "starting_structure": "a calculated one from the Alexandria database"}, "values": {"filled_shells": {"Yb 5d": {"electrons_per_atom": 0.9, "centre_eV": -6.65, "lower_mark_eV": -8.2, "upper_mark_eV": -4.5}, "Yb 4f": {"electrons_per_atom": 13.8, "centre_eV": -0.09, "lower_mark_eV": -0.2, "upper_mark_eV": 0.0}, "Hf 5d": {"electrons_per_atom": 1.8, "centre_eV": -7.15, "lower_mark_eV": -8.2, "upper_mark_eV": -3.7}, "O 2p": {"electrons_per_atom": 4.9, "centre_eV": -6.28, "lower_mark_eV": -8.0, "upper_mark_eV": -5.0}}, "shares_within_0.3_eV_of_the_valence_band_top_percent": {"Yb 4f": 98, "Hf 5d": 1, "O 2p": 1}, "shares_within_0.3_eV_of_the_conduction_band_bottom_percent": {"Hf 5d": 75, "Yb 4f": 10, "Yb 5d": 8, "O 2p": 5, "the rest": 2}, "shares_of_the_highest_filled_state_percent": {"Yb 4f": 98, "O 2p": 1}, "shares_of_the_lowest_empty_state_percent": {"Hf 5d": 80, "Yb 5d": 9, "Yb 4f": 8, "O 2p": 2, "the rest": 1}}, "ground_state": {"method": "r²SCAN", "program": "our DFT code", "energy_above_hull_meV_per_atom": 0, "magnetic_order": "none"}, "notes_on_the_results": {"notes": ["These states are calculated without spin–orbit coupling, which would split Hf 5d and Yb 4f, and could mix or swap the make-up of the band edges.", "The remaining notes are on the crystal's structure and ground state.", "Learned potentials relaxed some other structures of this formula and put them higher, and DFT didn't calculate them, so one may still be lower.", "The ground state's band edges weren't searched for again with spin–orbit coupling, so its gap with that may be too wide."]}, "run_times": {"this_property": ["Our DFT code, r²SCAN single point with density of states (20 atoms, 120 k-points, 700-point k-mesh for the density of states): 65 s on 16 vCPUs (Intel Xeon)."]}}